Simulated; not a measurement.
{"formula": "FeZn2Al", "space_group": "I4/mmm", "property": "magnetocrystalline anisotropy and orbital moments", "method": {"name": "r²SCAN with spin–orbit coupling, in the projected form, by second variation, summed by tetrahedra", "program": "dft", "known_error": "On 20 ferromagnetic metals in our tests, given their measured structures and orders, it had the measured easy direction for 16 and the anisotropy constant within a factor of two for 10, but another order can reverse its sign. r²SCAN has no unique form for spins that can tilt. On 60 random magnets with small cells, in the DFT code but with smearing, older PAW data and coarser k-meshes, the spin–orbit part in its multicollinear form, which we trust less, differed from the projected form's by a median of 21%, and had the other sign for 6. In the projected form, second variation came within 10% of self-consistent runs for 56 of the 58 of those that had both."}, "notes": ["The anisotropy is for 0 K, and includes the dipolar energy. We haven't tested the orbital moments against measurements.", "The remaining notes are on the crystal's structure and ground state.", "r²SCAN puts the magnetic metals Cr, Fe and Co too low in energy beside many of their compounds, so one that has been made can seem unstable, most of all where that element is among its competing phases.", "r²SCAN can give a metal moments that are too large, or that the real one lacks, and can choose the wrong order."], "structure": {"cell": {"a": 3.64, "c": 7.907}, "sites": [["Fe", "2a", 0, 0, 0], ["Zn", "4d", 0, 0.5, 0.25], ["Al", "2b", 0, 0, 0.5]], "relaxed_in": "r²SCAN", "starting_structure": "a calculated one from the Alexandria database"}, "values": {"anisotropy_constant_MJ_per_m3": 0.27, "anisotropy_energy_meV_per_magnetic_atom": 0.089, "easy_axis": "c", "direction_is_clear_of_the_k_point_error": true, "orbital_moments_μB": {"spins along c": {"Fe": 0.042, "Al": -0.004}, "spins along a": {"Fe": 0.05, "Al": -0.001}}}, "ground_state": {"method": "r²SCAN", "program": "dft", "energy_above_hull_meV_per_atom": 40, "magnetic_order": "antiferromagnetic"}, "notes_on_the_results": {"notes": ["In the calculated order, spins are parallel out to 3.64 Å, and opposed in all of the Fe–Fe pairs at 4.72 Å and in none at 5.15 Å. The real crystal's pattern can be another.", "Spin–orbit coupling is added to the collinear state by second variation. In r²SCAN the spin moments within atomic spheres are Fe ±2.23, Al ±0.05 μB.", "The easy axis is c. Spins at right angles to it, along a, cost 0.089 meV per magnetic atom more, so K = 0.271 MJ/m³, to within about 0.013 from the k-points and how they are summed.", "In meV per magnetic atom, the energy along a less that along c is made of +0.111 from spin–orbit coupling in second variation with smearing, +0.008 from removing the smearing and −0.031 from the dipolar fields between the atoms (without a sample's shape). Half the change in each element's spin–orbit energy is Fe +0.087, Zn +0.018, Al +0.005. That splits what two elements cause together equally between them, and would add up to the first part if second order were exact.", "Orbital moments are means over a site's atoms, projected on orthogonalised (Löwdin) atomic orbitals, in second variation, and positive where parallel to the atom's spin.", "The dipolar part is summed over the spin density of the run without spin–orbit coupling. It leaves out each atom's field on itself, taking an atom to be all the points that lie nearest to it.", "In its projected form, r²SCAN sees the spin density only along the direction that is being tested, so a tilt of the spins away from that direction has no exchange field.", "The finest k-mesh has 3,456 points. The directions' energies are summed on it by tetrahedra, which have no smearing but converge more slowly with the k-mesh. The density, the spin and orbital moments and the elements' shares have a Gaussian smearing of 0.1 eV. The PAW data and the cutoff, of 561 eV, are the defaults of the DFT code."]}, "run_times": {"this_property": ["r²SCAN single point (8 atoms, 432 k-points, spin-polarised): 8 s on 4 vCPUs (Intel Xeon).", "NumPy and SciPy, dipolar sum over the spin density: 2 s on 4 vCPUs (Intel Xeon).", "r²SCAN single point with force-theorem magnetic anisotropy, continued from the converged state (8 atoms, 432 k-points, 3,456-point k-mesh for the non-self-consistent bands, spin-polarised): 85 s on 4 vCPUs (Intel Xeon).", "Together these used 6.3 vCPU-minutes."]}}